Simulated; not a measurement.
{"formula": "YCu7O12", "space_group": "Im-3", "property": "relaxed structure and formation energy", "method": {"name": "r²SCAN", "program": "dft", "known_error": "On oxides and halides in our tests, it missed measured formation enthalpies by 0.07 eV per atom and volumes by 1% on average. Its competing phases and elements may have used any of our builds. Put on one zero, their energies agreed within 0.13 meV per atom in nine of ten, but about one magnetic run in fifty ended in another state."}, "notes": ["A learned potential took the relaxation's first steps, and DFT finished it. No distortion of lower symmetry was looked for, except any that an order of spins or orbitals brings, so the crystal may be unstable against one.", "The hull is built from a list of measured and predicted phases of these elements, in the same method. Most of those were relaxed by a learned potential and then loosely by DFT, which in a few left the potential's cell as it was.", "In our tests the cohesive energies of 22 transition metals missed by 0.4 eV per atom on average, and a compound carries its elements' errors in proportion.", "A label such as Cu1 counts that element's sites, in the structure's order.", "The formation energy is relative to hcp Y (ferromagnetic in r²SCAN, unlike the real metal; the moments lower that metal by about 40 meV per Y atom), fcc Cu and O₂ molecules.", "Our list of phases has no other structure of this formula, so none was compared.", "The relaxed crystal is itself among the listed phases, one from the Materials Project.", "Its gap is called direct or indirect in the zone of the magnetic cell, which is twice as large as the crystal's primitive cell and folds its bands.", "r²SCAN can choose the wrong magnetic order, or give one to a crystal that really has none."], "caution": "Some of these results are doubtful; see the notes after them.", "structure": {"cell": {"a": 7.227}, "sites": [["Y", "2a", 0, 0, 0], ["Cu", "6b", 0, 0.5, 0.5], ["Cu", "8c", 0.25, 0.25, 0.25], ["O", "24g", 0, 0.1691, 0.3075]], "relaxed_in": "r²SCAN", "before_relaxation": {"source": "a calculated one from the Materials Project", "space_group": "Im-3", "cell": {"a": 7.223}, "sites": [["Y", "2a", 0, 0, 0], ["Cu", "6b", 0, 0.5, 0.5], ["Cu", "8c", 0.25, 0.25, 0.25], ["O", "24g", 0, 0.1705, 0.3069]]}}, "values": {"formation_energy_eV_per_atom": -1.037, "energy_above_hull_meV_per_atom": 24, "cohesive_energy_eV_per_atom": 4.31, "band_gap_eV": 0.45, "gap_is_direct": false, "least_direct_gap_eV": 0.66, "density_g_per_cm3": 6.39, "volume_Å3_per_atom": 9.44, "magnetic_order": "antiferromagnetic", "kind_of_order_is_decided_in_this_method": true, "net_moment_μB_per_formula_unit": 0.0, "dimensions_of_bonding": 3, "is_polar": false, "nearest_neighbours_Å": {"Cu–O": 1.85, "Y–O": 2.54}, "neighbours": {"Y": "12 O at 2.54 Å [YO₁₂ icosahedron]", "Cu1": "4 O at 1.85 Å [CuO₄ square, angles 83 to 97°]", "Cu2": "6 O at 1.94 Å [CuO₆ octahedron]", "O": "3 Cu (1 at 1.85 and 2 at 1.94 Å) and 1 Y at 2.54 Å"}, "shortest_distances_of_other_pairs_Å": {"Y–Cu": 3.13, "Cu–Cu": 3.13}, "lowest_mixture_of_other_formulas": [{"formula": "Cu3O4", "space_group": "P2_1/c", "share_of_atoms": 0.583, "formation_energy_eV_per_atom": -0.668, "structure_is_by_analogy": true}, {"formula": "YCu2O4", "space_group": "C2/c", "share_of_atoms": 0.35, "formation_energy_eV_per_atom": -1.91, "structure_is_from": "the Materials Project"}, {"formula": "O2", "space_group": "C2/m", "share_of_atoms": 0.067, "formation_energy_eV_per_atom": -0.028, "structure_is_from": "the Materials Project"}], "energy_above_that_mixture_meV_per_atom": 24}, "notes_on_the_results": {"notes": ["Through its 12 O, Y shares faces with 8 Cu, and edges with 6 Cu. Through its 4 O, Cu1 shares edges with 2 Y, and corners with 8 Cu (Cu–O–Cu 111°). Through its 6 O, Cu2 shares faces with 2 Y, and corners with 12 Cu (Cu–O–Cu 111 to 137°).", "Without a U, the gap in r²SCAN of a compound with moments on an open d shell can be several times too narrow."]}, "run_times": {"relaxation_and_ground_state": ["The learned potential PET-MAD, first guess at the structure, which DFT may not use (20 atoms): 14 s on 4 vCPUs (AMD EPYC).", "r²SCAN single point, 7 runs (20 atoms): from 8 s (6×6×6 k-mesh, light settings) to 18 s (6×6×6 k-mesh, spin-polarised, light settings) on 4 vCPUs (AMD EPYC), summing to 86 s.", "r²SCAN single point, 6 runs (spin-polarised): from 8 s (20 atoms, 6×6×6 k-mesh, light settings) to 46 s (40 atoms, 108 k-points, light settings) on 16 vCPUs (AMD EPYC), summing to 1.8 min.", "r²SCAN relaxation, 4 runs: from 4 s (20 atoms, 6×6×6 k-mesh, 5 steps) to 16 s (40 atoms, 54 k-points, spin-polarised, 5 steps) on 16 vCPUs (AMD EPYC), summing to 43 s.", "r²SCAN single point with band energies, 3 runs (40 atoms, 5×5×5 k-mesh, spin-polarised): from 18 s (bands at 15 k-points) to 35 s (bands at 37 k-points) on 16 vCPUs, summing to 77 s.", "Together these used 68 vCPU-minutes."]}}